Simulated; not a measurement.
{"formula": "Mn2Te3", "space_group": "P2_1/m", "property": "band gap", "method": {"name": "HSE06, without phonons or spin–orbit coupling", "program": "dft", "known_error": "In our tests HSE06 left no gap in two magnets that are measured to have one of about 1 eV or more."}, "notes": ["The calculation keeps the crystal's symmetry, so it could miss a gap that needs orbitals or charges to order, or atoms to pair.", "The remaining notes are on the crystal's structure and ground state.", "r²SCAN can give a metal moments that are too large, or that the real one lacks, and can choose the wrong order.", "r²SCAN's large moments on Mn made several metals' volumes over 5% too large in our tests."], "caution": "The crystal's structure or ground state is in some doubt; see the notes after the results.", "structure": {"cell": {"a": 7.048, "b": 4.053, "c": 9.617, "beta": 103.12}, "sites": [["Mn", "2e", 0.1399, 0.25, 0.157], ["Mn", "2e", 0.275, 0.25, 0.5125], ["Te", "2e", 0.5243, 0.25, 0.32], ["Te", "2e", 0.7635, 0.25, 1.0067], ["Te", "2e", 0.9613, 0.25, 0.6555]], "relaxed_in": "r²SCAN", "starting_structure": "a calculated one from the Alexandria database"}, "values": {"band_gap_eV": 0.0}, "ground_state": {"method": "r²SCAN", "program": "dft", "energy_above_hull_meV_per_atom": 38, "band_gap_eV": 0.0, "band_gap_with_spin_orbit_eV": 0.0, "magnetic_order": "ferromagnetic"}, "notes_on_the_results": {"notes": ["It isn't counted as a half-metal in HSE06: the minority spin has a gap of 0.98 eV, but the Fermi level lies at or beyond its lower edge.", "The remaining notes are on the crystal's structure and ground state.", "Another structure of this formula, one built by analogy with a form of Cr₂Te₃, in space group P-31c, lies 8 meV per atom below the crystal."]}, "run_times": {"this_property": ["HSE06 single point with band energies (10 atoms, 70 k-points, bands at 12 k-points, spin-polarised): 85 s on 16 vCPUs (AMD EPYC).", "HSE06 single point with band energies (10 atoms, 70 k-points, bands at 12 k-points, spin-polarised): 71 s on 32 vCPUs (AMD EPYC).", "PBEsol+U single point, 2 runs (10 atoms, 12 k-points, spin-polarised): 7 to 10 s each on 4 vCPUs (AMD EPYC).", "PBEsol+U search for the lowest filling of the orbitals (10 atoms, 12 k-points, spin-polarised, light settings): 9 s on 4 vCPUs (AMD EPYC).", "Together these used 62 vCPU-minutes."]}}